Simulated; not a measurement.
{"material": "amorphous Zr₀.₆Hf₀.₄O₂ on Ge", "family": "amorphous insulators on silicon, germanium and other cubic channels", "design": {"channel": "Ge", "host": "Zr", "guest": "Hf", "share": 0.4, "nitrogen": 0}, "what": "one cell of amorphous Zr₀.₆Hf₀.₄O₂", "formula": "Hf13Zr20O66", "method": "Quenched from the melt with the learned potential PET-MAD, which also gave the vibrations, and relaxed with its cell in r²SCAN (our DFT code). The gap with vibrations is from one snapshot, so its difference from the gap at rest is noisy. A gap is at Γ. It passes over one filled level for every 20 anions, and up to as many empty ones that are spread over fewer than ten atoms. The optical permittivity is from r²SCAN in VASP.", "check_against_measurements": {"summary": "This method failed its check, against internal photoemission from one group on 12 channels and photoemission from seven groups on silicon. Between channels, a change in the insulator's conduction edge over the channel's valence edge was 0.68 eV off (root mean square), where 0.5 was allowed and predicting no change gives 0.70. A change of insulator was 0.69 eV off for electrons, against 0.64, and 0.87 for holes, against 0.92. Without silica, both were about twice as far off as predicting no change. Against internal photoemission, the conduction edges of insulators other than silica lay 0.5 eV too low on silicon, on average, and 0.5 eV too high on germanium. Barriers for holes were 0.7 eV too high on average, and Al₂O₃'s and HfO₂'s on silicon 0.9 to 2.3 eV too high. Nine of the alloy channels weren't compared, SiGe among them. The channel's gap, which the barrier for electrons subtracts, is unchecked, as are the density, the permittivity and the bonds.", "properties": {}}, "caveats": ["By our own rule, a cell is partly crystallised if its cations' strongest Bragg peak is over half a perfect crystal's. Glassy ones have 0.15 to 0.4 of it, and some lie between.", "The hybrid's gaps of these glasses can miss those of real films by about 2 eV either way. Silica's is 9.9 eV against a measured 8.9 (Afanas'ev and Stesmans, 2000)."], "quench_ps": 13.8, "partly_crystallised": false, "density_g_cm3": 6.91, "optical_permittivity_zz": 4.49, "gap_ev": {"r2scan": 4.264, "hse06": 5.354, "dielectric_dependent_pbe0": 5.862, "dielectric_dependent_pbe0_with_vibrations": 5.554}, "cations": {"Hf": {"anions_around": 6.077, "median_bond_angstrom": 2.095}, "Zr": {"anions_around": 6.9, "median_bond_angstrom": 2.148}}, "largest_force_left_ev_angstrom": 0.017, "structure_from_learned_potential": {"lattice_angstrom": [[10.819, 0.0, 0.0], [0.0, 10.819, 0.0], [0.0, 0.0, 10.819]], "sites_fractional": [["O", 0.1772, 0.4454, 0.7803], ["Hf", 0.0794, 0.2851, 0.1594], ["Zr", 0.7322, 0.9756, 0.9208], ["Hf", 0.4798, 0.3282, 0.572], ["O", 0.0997, 0.9467, 0.7308], ["O", 0.4214, 0.457, 0.8904], ["O", 0.6326, 0.9151, 0.5658], ["Hf", 0.3049, 0.6249, 0.0961], ["Hf", 0.1013, 0.6009, 0.7258], ["Zr", 0.4215, 0.8591, 0.285], ["O", 0.884, 0.8173, 0.5685], ["O", 0.9992, 0.3846, 0.3179], ["Zr", 0.3504, 0.1477, 0.1025], ["Zr", 0.5141, 0.6039, 0.8081], ["O", 0.5327, 0.9806, 0.942], ["O", 0.7384, 0.6622, 0.4989], ["O", 0.2913, 0.0778, 0.9278], ["O", 0.4809, 0.2612, 0.1913], ["Zr", 0.0969, 0.5419, 0.3891], ["O", 0.7502, 0.8869, 0.0978], ["Zr", 0.7101, 0.782, 0.6674], ["Hf", 0.2921, 0.3185, 0.8615], ["O", 0.9321, 0.1423, 0.7608], ["O", 0.2466, 0.2317, 0.2526], ["O", 0.4603, 0.2284, 0.9563], ["O", 0.2375, 0.7064, 0.6643], ["O", 0.8415, 0.0901, 0.5167], ["O", 0.5834, 0.1922, 0.4592], ["O", 0.375, 0.9291, 0.7651], ["Zr", 0.3442, 0.3969, 0.2969], ["O", 0.6186, 0.5683, 0.9741], ["O", 0.0997, 0.9709, 0.489], ["Zr", 0.8869, 0.028, 0.1621], ["O", 0.6377, 0.339, 0.6554], ["O", 0.9187, 0.4101, 0.8013], ["O", 0.1698, 0.8718, 0.962], ["O", 0.311, 0.8199, 0.4603], ["Zr", 0.4732, 0.0907, 0.8034], ["O", 0.7049, 0.3676, 0.9035], ["O", 0.663, 0.7849, 0.8861], ["O", 0.1936, 0.4808, 0.2207], ["O", 0.3982, 0.2467, 0.7205], ["Zr", 0.9405, 0.9863, 0.6338], ["O", 0.3737, 0.9661, 0.1207], ["O", 0.1424, 0.6295, 0.0156], ["O", 0.3252, 0.2934, 0.4602], ["Hf", 0.0149, 0.7625, 0.0091], ["O", 0.5108, 0.7277, 0.666], ["O", 0.8069, 0.9213, 0.7531], ["Hf", 0.3616, 0.8831, 0.9528], ["O", 0.7201, 0.6527, 0.2463], ["O", 0.7866, 0.1126, 0.0362], ["Zr", 0.7684, 0.2675, 0.7547], ["O", 0.4842, 0.7547, 0.1323], ["O", 0.9387, 0.9333, 0.9593], ["O", 0.0653, 0.7266, 0.4336], ["O", 0.7035, 0.5959, 0.7451], ["O", 0.0087, 0.1461, 0.2882], ["O", 0.2829, 0.5383, 0.4295], ["Hf", 0.679, 0.0243, 0.4318], ["O", 0.9494, 0.3874, 0.0762], ["O", 0.3214, 0.0662, 0.562], ["O", 0.3807, 0.6976, 0.9252], ["O", 0.2313, 0.2962, 0.0349], ["O", 0.6563, 0.1145, 0.7887], ["Zr", 0.8095, 0.5358, 0.8832], ["Zr", 0.2491, 0.9117, 0.6206], ["Zr", 0.5506, 0.3884, 0.0221], ["Zr", 0.215, 0.1381, 0.4296], ["O", 0.9512, 0.6141, 0.2853], ["Hf", 0.1415, 0.8615, 0.3288], ["O", 0.8715, 0.3164, 0.5952], ["O", 0.0531, 0.5048, 0.5755], ["Hf", 0.6368, 0.5709, 0.3833], ["O", 0.5193, 0.4216, 0.3932], ["Hf", 0.661, 0.7308, 0.0721], ["O", 0.7659, 0.4082, 0.3693], ["Hf", 0.3822, 0.6571, 0.5395], ["O", 0.4281, 0.4918, 0.1472], ["O", 0.2558, 0.7469, 0.227], ["Zr", 0.0405, 0.3152, 0.6873], ["O", 0.2673, 0.9969, 0.3107], ["O", 0.7692, 0.1608, 0.2932], ["O", 0.1498, 0.2092, 0.7961], ["O", 0.8138, 0.9202, 0.3335], ["O", 0.4425, 0.5037, 0.6383], ["O", 0.496, 0.6891, 0.3899], ["Zr", 0.9018, 0.2495, 0.4241], ["O", 0.0117, 0.8584, 0.1928], ["O", 0.8502, 0.634, 0.0462], ["O", 0.9672, 0.6709, 0.8341], ["Zr", 0.8688, 0.7556, 0.3894], ["Zr", 0.8555, 0.4841, 0.1952], ["Hf", 0.6326, 0.2836, 0.3004], ["O", 0.681, 0.405, 0.1574], ["O", 0.0748, 0.2294, 0.5206], ["O", 0.047, 0.1256, 0.0632], ["O", 0.5523, 0.975, 0.3087], ["Zr", 0.0906, 0.0482, 0.8975]]}, "structure_after_r2scan": {"lattice_angstrom": [[10.869, -0.057, 0.221], [-0.057, 10.863, 0.101], [0.221, 0.101, 10.59]], "sites_fractional": [["O", 0.2056, 0.4223, 0.7825], ["Hf", 0.0736, 0.2824, 0.1604], ["Zr", 0.7144, 0.982, 0.9169], ["Hf", 0.4762, 0.3318, 0.5766], ["O", 0.0848, 0.9505, 0.7327], ["O", 0.4371, 0.4398, 0.8766], ["O", 0.6131, 0.9413, 0.5961], ["Hf", 0.2983, 0.6135, 0.0856], ["Hf", 0.1129, 0.5811, 0.7758], ["Zr", 0.4314, 0.8454, 0.2776], ["O", 0.8816, 0.8478, 0.5636], ["O", 0.006, 0.3867, 0.3277], ["Zr", 0.3472, 0.1389, 0.1234], ["Zr", 0.519, 0.6008, 0.807], ["O", 0.5251, 0.9602, 0.8792], ["O", 0.7415, 0.6876, 0.5009], ["O", 0.2778, 0.0731, 0.9555], ["O", 0.4705, 0.2578, 0.2141], ["Zr", 0.095, 0.5448, 0.4046], ["O", 0.7329, 0.8872, 0.1003], ["Zr", 0.7166, 0.7909, 0.6758], ["Hf", 0.3092, 0.2867, 0.8667], ["O", 0.9321, 0.1627, 0.7665], ["O", 0.2335, 0.2429, 0.2665], ["O", 0.4589, 0.2254, 0.9795], ["O", 0.2309, 0.7021, 0.6703], ["O", 0.814, 0.1148, 0.5391], ["O", 0.5665, 0.1863, 0.4709], ["O", 0.3413, 0.9244, 0.7584], ["Zr", 0.341, 0.4018, 0.299], ["O", 0.6249, 0.5642, 0.97], ["O", 0.1028, 0.9705, 0.4805], ["Zr", 0.8712, 0.0303, 0.158], ["O", 0.6442, 0.3584, 0.6294], ["O", 0.9638, 0.4492, 0.808], ["O", 0.1644, 0.869, 0.964], ["O", 0.3054, 0.8159, 0.4441], ["Zr", 0.4898, 0.0414, 0.7068], ["O", 0.7218, 0.3714, 0.8861], ["O", 0.6802, 0.7821, 0.8841], ["O", 0.1964, 0.4972, 0.2187], ["O", 0.4188, 0.2169, 0.718], ["Zr", 0.9428, 0.0149, 0.6308], ["O", 0.4158, 0.9637, 0.1112], ["O", 0.1488, 0.6194, 0.971], ["O", 0.3178, 0.2958, 0.475], ["Hf", 0.0092, 0.7674, 0.0013], ["O", 0.5151, 0.7306, 0.667], ["O", 0.8092, 0.9394, 0.7547], ["Hf", 0.3595, 0.8894, 0.9476], ["O", 0.7079, 0.6305, 0.2472], ["O", 0.7666, 0.1129, 0.037], ["Zr", 0.76, 0.2669, 0.7339], ["O", 0.4938, 0.7337, 0.14], ["O", 0.9336, 0.9325, 0.9712], ["O", 0.0707, 0.7333, 0.4317], ["O", 0.7131, 0.6024, 0.7364], ["O", 0.9899, 0.15, 0.2883], ["O", 0.2866, 0.5441, 0.4267], ["Hf", 0.6739, 0.0302, 0.4346], ["O", 0.9529, 0.3925, 0.0825], ["O", 0.3296, 0.0443, 0.555], ["O", 0.3896, 0.6995, 0.9238], ["O", 0.227, 0.2884, 0.0402], ["O", 0.6512, 0.1228, 0.7767], ["Zr", 0.8167, 0.5443, 0.8765], ["Zr", 0.2252, 0.8937, 0.6172], ["Zr", 0.5571, 0.379, 0.0173], ["Zr", 0.2195, 0.1369, 0.4375], ["O", 0.9363, 0.6074, 0.3119], ["Hf", 0.1496, 0.8648, 0.3152], ["O", 0.8885, 0.3396, 0.5984], ["O", 0.0808, 0.4998, 0.5879], ["Hf", 0.6423, 0.5708, 0.409], ["O", 0.5161, 0.4254, 0.3926], ["Hf", 0.6664, 0.721, 0.0752], ["O", 0.7616, 0.4073, 0.3749], ["Hf", 0.3778, 0.6577, 0.5433], ["O", 0.4235, 0.4827, 0.1332], ["O", 0.2567, 0.7576, 0.1973], ["Zr", 0.0541, 0.3166, 0.6935], ["O", 0.2644, 0.013, 0.2849], ["O", 0.7568, 0.1628, 0.3019], ["O", 0.1635, 0.1935, 0.7887], ["O", 0.8059, 0.9319, 0.3347], ["O", 0.4464, 0.5096, 0.634], ["O", 0.5035, 0.6891, 0.3978], ["Zr", 0.8966, 0.2562, 0.4273], ["O", 0.0001, 0.8491, 0.207], ["O", 0.8541, 0.6326, 0.0507], ["O", 0.9643, 0.6902, 0.8327], ["Zr", 0.8814, 0.7727, 0.3897], ["Zr", 0.8528, 0.4858, 0.2023], ["Hf", 0.6248, 0.2876, 0.3051], ["O", 0.6883, 0.3883, 0.1506], ["O", 0.0636, 0.2005, 0.5328], ["O", 0.0273, 0.1293, 0.061], ["O", 0.546, 0.9666, 0.3284], ["Zr", 0.0939, 0.0474, 0.9034]]}, "run_times": ["r²SCAN and HSE06 on the channel's crystal in our DFT code (8 atoms): 44 s on 16 vCPUs (Intel Xeon).", "melt, quench and vibrations of the glass with PET-MAD, 6 runs (99 atoms): 1,718 to 1,877 s each on 4 vCPUs (AMD EPYC).", "r²SCAN relaxation of the glass in our DFT code, 6 runs (99 atoms): 141 to 843 s each on 16 vCPUs (AMD EPYC, Intel Xeon).", "levels of the glass in our DFT code, once with HSE06 and twice with dielectric-dependent PBE0, 6 runs (99 atoms): 269 to 452 s each on 16 vCPUs (AMD EPYC).", "melt and quench of the insulator on the channel with PET-MAD, 10 runs (224 atoms): 1,155 to 3,379 s each on 16 vCPUs (AMD EPYC).", "r²SCAN relaxation of the stack in our DFT code, 10 runs (224 atoms): 191 to 580 s each on 16 vCPUs (AMD EPYC, Intel Xeon)."]}